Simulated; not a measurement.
{"formula": "Re3B", "space_group": "Cmcm", "property": "the elastic constants, and the bulk, shear and Young's moduli, in a hybrid", "method": {"name": "small strains in a hybrid, starting from the crystal as relaxed in r²SCANh", "program": "dft", "run_in": "r²SCANh", "as_run": ["There are no elastic constants in r²SCANh. A strained cell's energy doesn't fit a stress that is linear in the strain, as happens near an instability. That was in r²SCAN at r²SCANh's lattice, where the cells are first relaxed, so none was run in r²SCANh."], "in_general": "The crystal is strained slightly along each independent direction, in the hybrid that relaxed it and its own magnetic order. Each cell's atoms are relaxed on a coarse k-mesh, and r²SCAN's change of stress on a fine one corrects for that, except in a magnetic or correlated insulator, or where a strain nearly closes r²SCAN's gap. The moduli are Hill's means at 0 K. The DFT code relaxes the crystal and each strained cell's atoms, and gives the stresses. Our own scripts combine them and fit the constants.", "caveats": ["This is the usual orthorhombic Re₃B. A monoclinic form has been made under high pressure, of which we have no coordinates."]}, "values": {"bulk_modulus_in_GPa": null, "shear_modulus_in_GPa": null, "Young's_modulus_in_GPa": null}, "structure": {"cell": {"a": 2.89, "b": 9.281, "c": 7.285}, "sites": [["Re", "4c", 0, 0.0762, 0.25], ["Re", "8f", 0, 0.367, 0.0644], ["B", "4c", 0, 0.7564, 0.25]], "relaxed_in": "r²SCANh", "starting_structure": "a measured one from the Crystallography Open Database"}, "notes_on_the_results": {"notes": ["There are no elastic constants in r²SCANh. A strained cell's energy doesn't fit a stress that is linear in the strain, as happens near an instability. That was in r²SCAN at r²SCANh's lattice, where the cells are first relaxed, so none was run in r²SCANh."]}, "run_times": {"this_calculation": ["r²SCAN relaxation in a fixed cell for the elastic constants, 7 runs (8 atoms, 5,290 k-points): from 63 s (5 steps) to 6.1 min (6 steps) on 16 vCPUs, summing to 30 min."]}}